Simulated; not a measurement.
{"formula": "CaAu2InGa", "space_group": "P4/nmm", "property": "electric field gradients and quadrupole couplings", "method": {"name": "r²SCAN", "program": "dft", "known_error": "These runs use's own PAW data, which differ from the ground state's."}, "notes": ["The gradients are for atoms at rest. Vzz is the tensor's principal value of largest size. A coupling is the size of eQVzz/h, for the isotope's tabulated quadrupole moment Q (Stone, IAEA, INDC(NDS)-0833, 2021). A site's number counts its element's sites in the structure's order.", "Spin–orbit coupling is left out, which can move the gradients at and beside Au and In. In our tests it moved some heavy elements' by next to nothing, and Bi's in Bi₂Se₃ by over half."], "caution": "Some of these results are doubtful; see the notes after them.", "values": {"sites": {"Ca": {"Vzz_1e21_V_per_m2": 1.07, "asymmetry": 0.0, "isotope": "43Ca", "quadrupole_coupling_size_MHz": 1.05, "highest_NQR_line_MHz": 0.226}, "Au1": {"Vzz_1e21_V_per_m2": -2.16, "asymmetry": 0.0, "Vzz_axis": "along c", "isotope": "197Au", "quadrupole_coupling_size_MHz": 28.5, "highest_NQR_line_MHz": 14.3}, "Au2": {"Vzz_1e21_V_per_m2": 2.12, "asymmetry": 0.0, "Vzz_axis": "along c (towards a neighbouring In)", "isotope": "197Au", "quadrupole_coupling_size_MHz": 28.0, "highest_NQR_line_MHz": 14.0}, "In": {"Vzz_1e21_V_per_m2": -3.89, "asymmetry": 0.0, "isotope": "115In", "quadrupole_coupling_size_MHz": 72.6, "highest_NQR_line_MHz": 12.1}, "Ga": {"Vzz_1e21_V_per_m2": -2.76, "asymmetry": 0.0, "isotope": "69Ga", "quadrupole_coupling_size_MHz": 11.4, "highest_NQR_line_MHz": 5.7}}}, "structure": {"origin_choice": 2, "cell": {"a": 4.45, "c": 11.188}, "sites": [["Ca", "2c", 0.25, 0.25, 0.2678], ["Au", "2a", 0.75, 0.25, 0], ["Au", "2c", 0.25, 0.25, 0.6189], ["In", "2c", 0.25, 0.25, 0.8577], ["Ga", "2b", 0.75, 0.25, 0.5]], "relaxed_in": "r²SCAN", "starting_structure": "a calculated one from the Open Quantum Materials Database"}, "ground_state": {"method": "r²SCAN", "program": "dft", "energy_above_hull_meV_per_atom": 59, "magnetic_order": "none"}, "notes_on_the_results": {"notes": ["At Au1, a coarser mesh of k-points changes the gradient by 12%.", "At Au2, a coarser mesh of k-points changes the gradient by 10%.", "By Löwdin's projections in the DFT code, Au1's d orbitals hold 9.67 electrons, and dxy + dx²−y² − (dxz + dyz)/2 − dz² is +0.02, with z along the axis of Vzz; Au2's d orbitals hold 9.57 electrons, and dxy + dx²−y² − (dxz + dyz)/2 − dz² is −0.03, with z along the axis of Vzz. These counts move charge from anions to cations, so they compare only between sites with like neighbours, and to about 0.03 electron. A positive imbalance makes Vzz more positive, but uneven p orbitals, which aren't counted, often outweigh it.", "The gradient at Au1 and Au2 is less sure than the known error says. Those of linear gold(I) were 11 to 38% too small, and those of square-planar gold(III) up to 1.9 mm/s off, most of all where the measured one is near zero.", "At Ca, In and Ga, a coarser mesh of k-points may change the gradient by up to a quarter, or by 0.04 × 10²¹ V/m² where it is small."]}, "run_times": {"this_property": ["r²SCAN single point with electric field gradients (10 atoms, 1,690 k-points): 70 s on 4 vCPUs (Intel Xeon).", "r²SCAN single point with electric field gradients on a coarser k-mesh as a check (10 atoms, 784 k-points): 27 s on 4 vCPUs (Intel Xeon).", "r²SCAN single point (10 atoms, 384 k-points): 25 s on 4 vCPUs (AMD EPYC).", "Together these used 8.1 vCPU-minutes."]}}